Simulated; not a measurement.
{"material": "rutile TiO₂, as a (001) film strained 25% of the way to the lattice of RhO₂", "wanted": "its permittivity, soft modes and gap, as a capacitor's dielectric", "series": ["rutile TiO₂, as a (hkl) film strained 25% of the way to the lattice of RhO₂: the film's plane changes", "rutile TiO₂, as a (001) film strained 25% of the way to the lattice of an electrode: the electrode changes", "rutile TiO₂, as a (001) film strained towards the lattice of RhO₂: the share of the misfit changes"], "method": "Plane-wave PAW DFT in VASP 6.6.1 (a patched build, r10), at 0 K and without spin, in a neutral periodic cell, Ti₈O₁₆. It has a cutoff of 600 eV, mostly the GW potentials, a correction for Pulay stress, and 16 k-points, moved a quarter of a step off Γ. The learned potential PET-MAD searched for distortions from 33 shaken starts, and PBEsol relaxed its lowest minimum. Each functional relaxed the atoms and the lattice itself, and went on downhill wherever a vibration at Γ was unstable, alone or with a strain, whose stiffness was taken from the learned potential. So only distortions with this cell's period were tried. The film is a bulk cell with no surfaces, which can stretch and shear out of its plane. Its strain is counted from the stress-free cell's lattice in the same functional, made tetragonal at its own volume, and is positive in tension. The electrode gives only its lattice, which is relaxed in that functional without spin. The misfit is between the two crystals' lattices, each averaged to its ideal phase's symmetry. Force constants are by central differences: along all 69 directions in PBEsol, and along the soft and polar ones (15 in r²SCAN+rVV10 and 15 in the LDA) in the others, with PBEsol's between the rest. Optical permittivities and Born charges are by perturbation theory, which VASP doesn't have for meta-GGAs. So each permittivity that is labelled r²SCAN+rVV10 has that functional's structure and forces, but PBEsol's optical part and Born charges on that structure. For fields of 1 MV/cm, the atoms are relaxed at fixed strain under the field's forces on their zero-field Born charges, with the symmetry that the field leaves. Gaps are on a finer mesh through Γ. A hybrid's is for the r²SCAN+rVV10 structure, as PBEsol's gap there plus the hybrid's change from it on a coarse mesh. The dielectric-dependent hybrid is PBE0 with its share of exact exchange set to 1 over PBEsol's mean optical permittivity there.", "definitions": "Permittivities are relative and at fixed strain, for one domain with classical ions at 0 K, and have no part from moving walls, hopping defects or carriers. a, b and c are the conventional axes of the ideal rutile structure, as this cell deforms them. Where it shears them, values along a, b and c are along the three perpendicular directions that lie nearest to them. A mean is a third of the trace. A numerical range is for every force constant being 0.1 eV/Å² stiffer or softer, and a permittivity is given as over a value where a direction that carries a dipole is too flat to resolve. The permittivity between two fields is the change in electric displacement over the change in field, each applied to the relaxed cell. An axis's soft mode is the lowest transverse vibration that gives at least a tenth of the ions' permittivity along it, or else the one that gives most. Where several give about a tenth, a slight change in the forces can change which that is. Even with no strain, a film's plane can split equal vibrations, and so their share. A negative frequency is an imaginary one. A polar distortion is one that allows a polarisation which the ions on their ideal sites wouldn't, and may be only a dopant's off-centring. Shifts are from the nearest ideal sites, less the anions' mean shift. Their polarisation has no part from the electrons, and includes that of the atoms that move around a dopant or vacancy, which isn't ferroelectricity. Space groups hold within 0.012 Å, and coordinations are Hoppe's effective ones. A cell's framework is the bonds of the cations on Ti's sites, up to 1.3 times each one's mean length. The cell counts as its phase while it keeps most of the ideal framework's bonds, gains few others, and keeps roughly its shape, so it may be tilted, distorted, or rebuilt around a dopant.", "known_errors": ["Against measurements, where the first method is judged by marks that were set beforehand. In these checks alone, a cell with any polar distortion counts as having a 1/ε of 0, since none of the measured crystals is ferroelectric.", "1/ε of rutile, anatase, SnO₂ and GeO₂ at room temperature, in r²SCAN+rVV10, PBEsol and the LDA: 7 values are off by a mean 27%, 31% and 21%, or with signs −23%, −31% and −19% (mark 20%). That misses.", "1/ε of rutile, titanates and BaZrO₃ under 50 K, in r²SCAN+rVV10, PBEsol and the LDA: 6 values are off by a mean 32%, 49% and 31%, or with signs −27%, −49% and −2.7% (mark 20%). That misses.", "1/ε between undoped oxides or their axes, in r²SCAN+rVV10, PBEsol and the LDA: 20 changes are off by 23%, 24% and 26% of their mean size (mark 50%); the sign is right in 20, 20 and 20 of 20 (mark 80%). That passes. Scored again afterwards, with each polar cell's own permittivity: 20 changes are off by 24%, 26% and 26% of their mean size; the sign is right in 20, 19 and 20 of 20.", "Anatase's soft mode under strain, with no measurement on strained rutile, in r²SCAN+rVV10, PBEsol and the LDA: 3 changes are off by 113%, 121% and 62% of their mean size (mark 50%); the sign is right in 3, 3 and 3 of 3 (mark 100%). That misses.", "SrTiO₃'s permittivity between ±1 MV/cm at room temperature, from a fit that is probably extrapolated, and which of two directions in rutile a field lowers more, in r²SCAN+rVV10, PBEsol and the LDA: 1 value is off by 39%, 54% and 17%, or with signs 39%, 54% and 17% (mark 30%); the sign is right in 1, 1 and 1 of 1 (mark 100%). That misses.", "Undoped oxides' soft modes at room temperature, in r²SCAN+rVV10, PBEsol and the LDA: 11 values are off by a mean 17%, 27% and 15%, or with signs −14%, −27% and −9% (mark 15%). That misses.", "Lattice constants from rutile to RuO₂, IrO₂ and SnO₂, in r²SCAN+rVV10, PBEsol and the LDA: 6 changes are off by 10%, 17% and 16% of their mean size (mark 20%); the sign is right in 6, 6 and 6 of 6 (mark 100%). That passes.", "Undoped oxides' lattice constants at room temperature, in r²SCAN+rVV10, PBEsol and the LDA: 12 values are off by a mean 0.2%, 0.3% and 1.2%, or with signs −0.2%, −0.3% and −1.2% (mark 0.5%). That passes.", "Undoped oxides' optical permittivity, which for the first method is PBEsol's on its structure, in r²SCAN+rVV10, PBEsol and the LDA: 7 values are off by a mean 15%, 16% and 15%, or with signs 15%, 16% and 15% (mark 10%). That misses.", "Undoped oxides' gaps, mostly optical ones, in HSE06, the dielectric-dependent hybrid, r²SCAN+rVV10, PBEsol and the LDA: 18 values are off by a mean 8%, 6%, 29%, 42% and 40%, or with signs −2.6%, 3.0%, −29%, −42% and −40% (mark 10%); 11 changes are off by 38%, 20%, 38%, 48% and 43% of their mean size (mark 50%); the sign is right in 10, 11, 10, 9 and 10 of 11 (mark 80%). That passes.", "Undoped rutile TiO₂ is much too soft here. Its permittivity in r²SCAN+rVV10 is about 270 along a and 440 along c, against a measured 90 and 167 at room temperature, and 115 and 251 at 4 K (Samara and Peercy). So it probably turns polar too readily with strain or dopants. In PBEsol even the stress-free crystal distorts, by its vibration at (½, ½, ¼), which the real one doesn't.", "A ferroelectric cell's permittivity is that of one frozen domain. So a dopant or strain that makes it more polar can lower it here, and yet raise it at room temperature, by bringing the Curie point nearer. No such permittivity has a check against measurements.", "A finer k-mesh moved a soft mode's force constant by up to 0.1 eV/Å² in rutile, anatase and SrTiO₃, which is about 3% of a permittivity of 100, and 30% of one of 1,000. Equivalent axes can differ by as much. Four cases were repeated whole on finer meshes, which moved their gaps by under 1%.", "In the first 63 repeats in Quantum ESPRESSO, with other potentials, PBEsol's 1/ε differed by a median 3%. Soft crystals differed more: KTaO₃'s permittivity was about 330 here and 2,500 there, and BaO's 109 and 75.", "The learned potential slightly favours polar forms. Of the first 135 cells that were searched again from another seed, two ended lower, by 1 and 4 meV per formula unit. "], "static_permittivity_normal_to_the_film": {"r²SCAN+rVV10": 355, "PBEsol": 820, "LDA": 276}, "static_permittivity_along_a_b_c": {"r²SCAN+rVV10": [216, 216, 355], "PBEsol": [313, 313, 820], "LDA": [169, 169, 276]}, "mean_static_permittivity": {"r²SCAN+rVV10": 263, "PBEsol": 482, "LDA": 205}, "optical_permittivity_along_a_b_c": {"PBEsol on the r²SCAN+rVV10 structure": [7.47, 7.47, 8.81], "PBEsol": [7.42, 7.42, 8.81], "LDA": [7.51, 7.51, 8.82]}, "normal to the film": {"static_permittivity's_numerical_range": {"r²SCAN+rVV10": [333, 381], "PBEsol": [710, 970], "LDA": [263, 290]}, "permittivity_between_fields_of_±1_MV_per_cm": {"r²SCAN+rVV10": 278, "PBEsol": 370, "LDA": 240}, "polarisation_gained_in_each_field_uC_per_cm2": {"r²SCAN+rVV10": [24.51, 24.51], "PBEsol": [32.65, 32.65], "LDA": [21.18, 21.18]}, "energy_stored_in_each_field_J_per_cm3": {"r²SCAN+rVV10": [10.88, 10.88], "PBEsol": [11.58, 11.58], "LDA": [9.81, 9.81]}}, "soft_mode_along_a_b_c_per_cm": {"r²SCAN+rVV10": [125, 125, 118], "PBEsol": [103, 103, 77], "LDA": [140, 140, 136]}, "its_share_of_the_ions'_permittivity": {"r²SCAN+rVV10": [0.98, 0.98, 1.0], "PBEsol": [0.99, 0.99, 1.0], "LDA": [0.96, 0.96, 1.0]}, "the_cell's_lowest_and_highest_optical_vibration_per_cm": {"PBEsol": [24, 806]}, "gap_eV": {"r²SCAN+rVV10": 2.21, "PBEsol": 1.85, "LDA": 1.84, "HSE06": 3.41, "dielectric-dependent hybrid": 3.0}, "dielectric-dependent_hybrid's_share_of_exact_exchange": 0.126, "space_group": {"r²SCAN+rVV10": "P4_2/mnm", "PBEsol": "P4_2/mnm", "LDA": "P4_2/mnm"}, "a_b_c_A": {"r²SCAN+rVV10": [4.556, 4.556, 2.963], "PBEsol": [4.562, 4.562, 2.952], "LDA": [4.521, 4.521, 2.933]}, "angles_deg": {"r²SCAN+rVV10": [90.0, 90.0, 90.0], "PBEsol": [90.0, 90.0, 90.0], "LDA": [90.0, 90.0, 90.0]}, "volume_per_formula_unit_A3": {"r²SCAN+rVV10": 30.75, "PBEsol": 30.71, "LDA": 29.97}, "mean_polar_shift_of_Ti_along_a_b_c_A": {"r²SCAN+rVV10": [0.0, 0.0, 0.0], "PBEsol": [0.0, 0.0, 0.0], "LDA": [0.0, 0.0, 0.0]}, "as_a_film": {"normal_along_a_b_c": [0.0, 0.0, 1.0], "electrode's_a_A": {"r²SCAN+rVV10": [4.472], "PBEsol": [4.467], "LDA": [4.428]}, "strain_of_a_that_sets_the_plane_percent": {"r²SCAN+rVV10": [-0.61], "PBEsol": [-0.68], "LDA": [-0.68]}, "mean_stress_in_the_plane_GPa": {"r²SCAN+rVV10": -2.5, "PBEsol": -2.5, "LDA": -2.8}, "energy_over_the_stress-free_cell_meV_per_formula_unit": {"r²SCAN+rVV10": 2.8, "PBEsol": 3.1, "LDA": 3.3}}, "what_explains_them_in_r²SCAN+rVV10": {"by_element": {"Ti": {"mean_bond_A": 1.95, "shortest_bond_A": 1.946, "coordination": 6.0, "largest_shift_A": 0.0, "mean_PBEsol_born_charge_along_a_b_c_e": [6.36, 6.36, 7.61]}, "O": {"largest_shift_A": 0.01, "mean_PBEsol_born_charge_along_a_b_c_e": [-3.18, -3.18, -3.81]}}, "framework's_bonds": {"ideal": 48, "lost": 0, "new": 0}, "valence_edge": {"over_the_mean_potential_at_the_oxygen_cores_eV": 122.81, "elements'_shares": {"O": 0.98}}, "conduction_edge": {"over_the_mean_potential_at_the_oxygen_cores_eV": 125.02, "elements'_shares": {"Ti": 0.97}}}, "changes": {"from": "rutile TiO₂, as a (001) film at 0% biaxial strain", "1000 over the static permittivity normal to the film": {"r²SCAN+rVV10": 0.5, "PBEsol": 0.1, "LDA": 0.6, "methods_agree_on_the_sign": "too close to tell"}, "1000 over the mean static permittivity": {"r²SCAN+rVV10": 0.7, "PBEsol": 0.1, "LDA": 0.8, "methods_agree_on_the_sign": "too close to tell"}, "the permittivity between fields of ±1 MV/cm normal to the film": {"r²SCAN+rVV10": -26.0, "PBEsol": -45.0, "LDA": -32.0, "methods_agree_on_the_sign": "yes"}, "the gap, in eV": {"r²SCAN+rVV10": 0.0, "PBEsol": -0.02, "LDA": 0.0, "HSE06": 0.01, "dielectric-dependent hybrid": 0.0, "methods_agree_on_the_sign": "too close to tell"}}, "r²SCAN+rVV10_structure": {"cell_A": [[4.556, 4.556, 0.0], [4.556, -4.556, 0.0], [-4.556, 0.0, -5.925]], "fractional_positions": {"Ti": "0.3750 0.8750 0.7500; 0.1250 0.6250 0.2500; 0.8750 0.3750 0.7500; 0.2500 0.2500 0.5000; 0.6250 0.1250 0.2500; 0.0000 0.0000 0.0000; 0.7500 0.7500 0.5000; 0.5000 0.5000 0.0000", "O": "0.3750 0.1792 0.7500; 0.3750 0.5708 0.7500; 0.0542 0.7500 0.5000; 0.4458 0.7500 0.5000; 0.1250 0.3208 0.2500; 0.1250 0.9292 0.2500; 0.1958 0.5000 0.0000; 0.8750 0.0708 0.7500; 0.8750 0.6792 0.7500; 0.5542 0.2500 0.5000; 0.9458 0.2500 0.5000; 0.6250 0.4292 0.2500; 0.3042 0.0000 0.0000; 0.6958 0.0000 0.0000; 0.6250 0.8208 0.2500; 0.8042 0.5000 0.0000"}}, "notes_on_the_results": {"doubts": ["The functionals differ more than twofold on the static permittivity normal to the film."]}, "run_times": ["a search with the learned potential PET-MAD, 3 runs (12 to 24 atoms): 54 to 63 s each on 16 vCPUs (AMD EPYC, Intel Xeon).", "PBEsol relaxation in VASP, 7 runs (12 to 24 atoms): 160 to 986 s each on 16 vCPUs (AMD EPYC, Intel Xeon).", "PBEsol forces on displaced atoms in VASP, 9 runs (24 atoms): 461 to 931 s each on 16 vCPUs (AMD EPYC, Intel Xeon).", "r²SCAN+rVV10 relaxation in VASP, 4 runs (12 to 24 atoms): 957 to 1,550 s each on 16 vCPUs (AMD EPYC).", "PBEsol permittivity and Born charges by perturbation theory in VASP, 3 runs (24 atoms): 974 to 1,226 s each on 16 vCPUs (AMD EPYC).", "r²SCAN+rVV10 forces on displaced atoms in VASP, 4 runs (24 atoms): 728 to 983 s each on 16 vCPUs (AMD EPYC, Intel Xeon).", "r²SCAN+rVV10 relaxation under constant forces in VASP, 2 runs (24 atoms): 704 to 1,301 s each on 16 vCPUs (AMD EPYC, Intel Xeon).", "r²SCAN+rVV10 levels on a fine mesh in VASP (24 atoms): 622 s on 16 vCPUs (AMD EPYC).", "PBEsol relaxation under constant forces in VASP (24 atoms): 630 s on 16 vCPUs (AMD EPYC).", "PBEsol levels on a fine mesh in VASP, 3 runs (24 atoms): 185 to 295 s each on 16 vCPUs (AMD EPYC).", "LDA relaxation in VASP, 3 runs (12 to 24 atoms): 318 to 1,297 s each on 16 vCPUs (AMD EPYC).", "LDA forces on displaced atoms in VASP, 2 runs (24 atoms): 286 to 378 s each on 16 vCPUs (Intel Xeon).", "LDA permittivity and Born charges by perturbation theory in VASP (24 atoms): 727 s on 16 vCPUs (AMD EPYC).", "LDA relaxation under constant forces in VASP (24 atoms): 193 s on 16 vCPUs (Intel Xeon).", "LDA levels on a fine mesh in VASP (24 atoms): 244 s on 16 vCPUs (AMD EPYC).", "HSE06 single point in VASP, 2 runs (24 atoms): 383 to 667 s each on 32 vCPUs (AMD EPYC, Intel Xeon).", "dielectric-dependent hybrid single point in VASP (24 atoms): 490 s on 32 vCPUs (AMD EPYC)."]}